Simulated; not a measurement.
{"formula": "K3TmV2O8", "space_group": "P-3m1", "property": "Bader charges", "method": {"name": "r²SCAN, with Bader's analysis of the density", "program": "our DFT code", "known_error": "In our tests on ten compounds of lanthanides with 4f in the core, our DFT code's charge on the lanthanide was 0.03 to 0.08 e higher than VASP's, and no other element's differed by more."}, "notes": ["Sites are numbered by element in the order of the structure's list, and are given only where an element's atoms differ by 0.05 e or more.", "A Bader charge is not an oxidation state: in a salt it's usually smaller, and in an alloy it also counts how the atoms share the space.", "Our own script averages the atoms' charges, and gives any maximum of the density on a bond between two like atoms of a non-metal or metalloid to those atoms.", "The remaining notes are on the crystal's structure and ground state.", "Tm is calculated as trivalent, with its 4f electrons held in the core, so their moment and levels are left out. Its PAW file is pslibrary's, regenerated with an added f projector that was set by agreement with VASP.", "Tm's empty 4f level may really lie below the conduction band, and narrow the gap.", "The gap in r²SCAN is usually too narrow, unless a real 4f level lies inside it."], "structure": {"cell": {"a": 5.872, "c": 7.491}, "sites": [["K", "1a", 0, 0, 0], ["K", "2d", "1/3", "2/3", 0.3179], ["Tm", "1b", 0, 0, 0.5], ["V", "2d", "1/3", "2/3", 0.7579], ["O", "2d", "1/3", "2/3", 0.9774], ["O", "6i", 0.1738, 0.8262, 0.6758]], "relaxed_in": "r²SCAN", "starting_structure": "a measured one from the Crystallography Open Database"}, "values": {"mean_charges_e": {"K": 0.87, "Tm": 2.25, "V": 2.24, "O": -1.17}, "charges_of_unlike_sites_e": {"O1": -1.02, "O2": -1.21}, "mean_basin_volumes_Å3": {"K": 19.3, "Tm": 12.2, "V": 7.5, "O": 17.3}}, "ground_state": {"method": "r²SCAN", "program": "our DFT code", "energy_above_hull_meV_per_atom": 0, "magnetic_order_without_4f_moments": "none"}, "run_times": {"this_property": ["Our DFT code, r²SCAN single point with Bader charges (14 atoms, 240 k-points): 15 s on 4 vCPUs (AMD EPYC)."]}}